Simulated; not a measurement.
{"formula": "Ag6IrF12", "space_group": "R-3", "property": "phonon spectrum", "method": {"name": "harmonic phonons by finite displacements in r²SCAN", "program": "The DFT code for the forces and phonopy 4.13 for the interpolation, with our own scripts for the force constants and sums", "known_error": "In our tests on crystals that r²SCAN makes magnetic metals, the highest optical frequency at Γ, without any longitudinal shift, was typically 4% from the measured one and at worst 19% (12 crystals), but it gave a stable ferromagnet (hcp Co) a large imaginary mode in two programs."}, "notes": ["The force constants are from frozen waves at 4 distinct wavevectors, on a superlattice that is at least 13 Å across. The softest waves were calculated again with more k-points.", "The electrons are smeared by 0.15 eV, which weakens any anomaly that comes from the Fermi surface.", "The sums over the modes are given whether or not the crystal survives to each temperature, and leave out anharmonicity, thermal expansion, the electrons' part and the spins' part.", "The k-points can move a metal's low modes far: in our tests a denser mesh raised one by half in one metal, and made a large imaginary one real in another.", "The spectrum is that of this magnetic state, and weak moments that the real metal lacks could hide an instability.", "An instability that the Fermi surface causes between the calculated wavevectors could be missed, as could a weak one to a uniform strain.", "The Debye temperature is that of a Debye spectrum with the same mean frequency, and can lie far from the usual one, which rests on the sound waves.", "The dispersion's lines are in the reciprocal axes of the conventional cell, and run from Γ up to the wave that doubles the primitive cell. A point with * is interpolated, which is least sure for the lowest branches, and can make a real mode imaginary.", "Wavevectors q are in the reciprocal axes of the conventional cell. After ≡ comes the shortest equivalent one.", "The values leave out spin–orbit coupling.", "The remaining notes are on the crystal's structure and ground state.", "Without a U, r²SCAN can turn an insulating oxide or halide with moments into a metal.", "The magnetic orders were compared without spin–orbit coupling, which is strong on Ir, and can change which is lowest.", "r²SCAN can give a metal moments that are too large, or that the real one lacks, and can choose the wrong order."], "caution": "Some of these results are doubtful; see the notes after them.", "structure": {"cell": {"a": 10.037, "c": 9.741}, "sites": [["Ag", "18f", 0.0386, 0.2497, 0.6487], ["Ir", "3a", 0, 0, 0], ["F", "18f", 0.0197, 0.2273, 0.395], ["F", "18f", 0.0559, 0.1841, 0.8932]], "relaxed_in": "r²SCAN", "starting_structure": "a calculated one from the Open Quantum Materials Database"}, "values": {"has_imaginary_modes": false, "highest_frequency_cm-1": 554, "optical_frequencies_at_gamma_cm-1": [53, 53, 55, 55, 62, 62, 64, 64, 66, 76, 76, 76, 85, 94, 94, 101, 109, 112, 112, 127, 127, 135, 138, 138, 160, 160, 171, 190, 199, 200, 200, 209, 209, 223, 223, 226, 226, 242, 242, 250, 276, 283, 283, 306, 306, 338, 338, 378, 381, 381, 515, 536, 540, 540], "frequencies_at_zone_boundary_cm-1": {"q = (1/2, 0, 1/2)": [27, 35, 35, 43, 48, 54, 59, 62, 62, 64, 68, 72, 74, 76, 80, 82, 86, 98, 103, 106, 113, 114, 125, 127, 135, 145, 150, 154, 165, 165, 184, 195, 197, 205, 212, 213, 213, 219, 221, 226, 238, 245, 253, 271, 284, 285, 293, 308, 350, 358, 362, 368, 419, 513, 537, 540, 553], "q = (0, 1/2, 1)": [32, 36, 37, 42, 45, 48, 53, 56, 62, 65, 72, 73, 78, 81, 84, 85, 94, 96, 99, 106, 109, 119, 129, 131, 142, 142, 153, 155, 159, 160, 184, 195, 200, 205, 207, 212, 214, 217, 221, 226, 231, 244, 255, 273, 284, 286, 303, 308, 348, 364, 364, 374, 422, 510, 538, 553, 554], "q = (0, 0, 3/2) ≡ (0, 1, 1/2)": [36, 36, 42, 44, 50, 50, 55, 55, 61, 61, 65, 65, 70, 70, 70, 99, 103, 103, 103, 103, 103, 129, 131, 131, 145, 146, 146, 157, 160, 160, 192, 192, 195, 202, 202, 210, 218, 218, 220, 220, 224, 243, 254, 282, 283, 283, 316, 316, 345, 345, 380, 404, 404, 506, 553, 553, 553]}, "dispersion_cm-1": {"(ζ, 0, 0)": {"ζ = 0": [0, 0, 0, 53, 53, 55, 55, 62, 62, 64, 64, 66, 76, 76, 76, 85, 94, 94, 101, 109, 112, 112, 127, 127, 135, 138, 138, 160, 160, 171, 190, 199, 200, 200, 209, 209, 223, 223, 226, 226, 242, 242, 250, 276, 283, 283, 306, 306, 338, 338, 378, 381, 381, 515, 536, 540, 540], "ζ = 3/4*": [32, 34, 35, 39, 47, 52, 54, 57, 62, 66, 69, 73, 75, 80, 80, 90, 96, 96, 100, 102, 111, 122, 128, 130, 142, 145, 150, 156, 158, 160, 188, 192, 202, 204, 206, 210, 216, 218, 219, 221, 234, 244, 254, 276, 283, 283, 305, 312, 347, 350, 376, 386, 411, 508, 545, 549, 554], "ζ = 3/2": [32, 36, 37, 42, 45, 48, 53, 56, 62, 65, 72, 73, 78, 81, 84, 85, 94, 96, 99, 106, 109, 119, 129, 131, 142, 142, 153, 155, 159, 160, 184, 195, 200, 205, 207, 212, 214, 217, 221, 226, 231, 244, 255, 273, 284, 286, 303, 308, 348, 364, 364, 374, 422, 510, 538, 553, 554]}, "(ζ, ζ, 0)": {"ζ = 0": [0, 0, 0, 53, 53, 55, 55, 62, 62, 64, 64, 66, 76, 76, 76, 85, 94, 94, 101, 109, 112, 112, 127, 127, 135, 138, 138, 160, 160, 171, 190, 199, 200, 200, 209, 209, 223, 223, 226, 226, 242, 242, 250, 276, 283, 283, 306, 306, 338, 338, 378, 381, 381, 515, 536, 540, 540], "ζ = 1/3*": [26, 28, 39, 41, 46, 53, 54, 60, 62, 67, 67, 74, 75, 77, 80, 85, 94, 95, 99, 103, 111, 123, 127, 129, 139, 140, 148, 158, 161, 165, 189, 193, 199, 204, 209, 212, 215, 216, 222, 226, 235, 244, 254, 274, 283, 284, 299, 307, 355, 359, 364, 374, 412, 510, 539, 550, 551], "ζ = 1/2": [32, 36, 37, 42, 45, 48, 53, 56, 62, 65, 72, 73, 78, 81, 84, 85, 94, 96, 99, 106, 109, 119, 129, 131, 142, 142, 153, 155, 159, 160, 184, 195, 200, 205, 207, 212, 214, 217, 221, 226, 231, 244, 255, 273, 284, 286, 303, 308, 348, 364, 364, 374, 422, 510, 538, 553, 554]}, "(0, 0, ζ)": {"ζ = 0": [0, 0, 0, 53, 53, 55, 55, 62, 62, 64, 64, 66, 76, 76, 76, 85, 94, 94, 101, 109, 112, 112, 127, 127, 135, 138, 138, 160, 160, 171, 190, 199, 200, 200, 209, 209, 223, 223, 226, 226, 242, 242, 250, 276, 283, 283, 306, 306, 338, 338, 378, 381, 381, 515, 536, 540, 540], "ζ = 3/4*": [26, 26, 43, 47, 49, 49, 53, 53, 59, 66, 66, 72, 79, 81, 81, 90, 95, 99, 99, 107, 107, 120, 126, 126, 143, 143, 149, 156, 158, 158, 186, 198, 198, 205, 209, 209, 218, 218, 220, 220, 237, 244, 251, 278, 282, 282, 311, 311, 342, 342, 380, 397, 397, 510, 543, 549, 549], "ζ = 3/2": [36, 36, 42, 44, 50, 50, 55, 55, 61, 61, 65, 65, 70, 70, 70, 99, 103, 103, 103, 103, 103, 129, 131, 131, 145, 146, 146, 157, 160, 160, 192, 192, 195, 202, 202, 210, 218, 218, 220, 220, 224, 243, 254, 282, 283, 283, 316, 316, 345, 345, 380, 404, 404, 506, 553, 553, 553]}}, "density_of_states": {"bin_width_cm-1": 40, "percent_of_modes": [5, 20, 13, 12, 7, 15, 5, 7, 3, 4, 2, 0, 2, 5]}, "mean_frequency_cm-1": 193, "mean_frequency_by_element_cm-1": {"Ag": 101, "Ir": 185, "F": 240}, "debye_temperature_of_the_mean_frequency_K": 370, "widest_gap_cm-1": 84, "branch_groups": [{"branches": 30, "range_cm-1": [0, 171], "kinetic_energy_percent": {"Ag": 54, "F": 39}}, {"branches": 13, "range_cm-1": [184, 255], "kinetic_energy_percent": {"F": 95}}, {"branches": 3, "range_cm-1": [271, 286], "kinetic_energy_percent": {"F": 81}}, {"branches": 2, "range_cm-1": [293, 316], "kinetic_energy_percent": {"F": 79, "Ag": 21}}, {"branches": 5, "range_cm-1": [338, 422], "kinetic_energy_percent": {"F": 90, "Ag": 10}}, {"branches": 1, "range_cm-1": [506, 515], "kinetic_energy_percent": {"F": 99}}, {"branches": 3, "range_cm-1": [536, 554], "kinetic_energy_percent": {"F": 82, "Ir": 18}}], "zero_point_energy_meV_per_atom": 35.9, "vibrational_free_energy_meV_per_atom": {"50 K": 35, "100 K": 30, "200 K": 9, "298 K": -22, "600 K": -159, "1000 K": -399}, "vibrational_entropy_J_per_K_mol_atoms": {"50 K": 5.5, "100 K": 13.5, "200 K": 25.9, "298 K": 34.6, "600 K": 51.1, "1000 K": 63.7}, "isochoric_heat_capacity_J_per_K_mol_atoms": {"50 K": 8.3, "100 K": 14.9, "200 K": 20.6, "298 K": 22.6, "600 K": 24.3, "1000 K": 24.7}, "isochoric_specific_heat_at_298_K_J_per_g_K": 0.403, "mean_on_site_force_constant_N_per_m": {"Ag": 97, "Ir": 794, "F": 84}, "rms_displacement_along_one_axis_at_298_K_Å": {"Ag": 0.141, "Ir": 0.115, "F": 0.17}, "rms_displacement_along_one_axis_at_0_K_Å": {"Ag": 0.047, "Ir": 0.035, "F": 0.075}, "rms_displacement_by_axis_at_298_K_Å": {"Ag": {"c": 0.14, "perpendicular to c": 0.142}, "Ir": {"c": 0.114, "perpendicular to c": 0.116}, "F": {"c": 0.17, "perpendicular to c": 0.171}}}, "ground_state": {"method": "r²SCAN", "program": "dft", "energy_above_hull_meV_per_atom": 0, "magnetic_order": "ferromagnetic", "kind_of_order_is_decided_in_this_method": false}, "notes_on_the_results": {"notes": ["The zone's boundary is listed only where a wave doubles the cell. The softest mode there has 54% of its kinetic energy on Ag, 24% on Ir and 22% on F, and moves the atoms mostly perpendicular to c.", "It's calculated as a metal, without LO–TO splitting, so if the real crystal has a gap, the top of each band of modes may be too low.", "The forces are those of its calculated ferromagnetic order at 0 K.", "The remaining notes are on the crystal's structure and ground state.", "The magnetic order is undecided, since the lowest states are too close to rank with confidence.", "The Ir ions lie on a symmetry axis and, by a rough count from the net moment, may have their d level partly filled, and no run started from a Jahn–Teller distortion that alternates from ion to ion. So r²SCAN could have missed a gap that needs such a distortion, or an order of the orbitals or charges.", "Spin–orbit coupling takes the ground state's largest spin moment from 0.50 to 0.25 μB."]}, "run_times": {"this_property": ["r²SCAN single point, 153 runs (spin-polarised): from 18 s (19 atoms, 160 k-points) to 44 min (38 atoms, 216 k-points) on 16 vCPUs (Intel Xeon), summing to 21 h.", "phonopy, phonon spectrum and thermal properties from given force constants (19 atoms): 1 s on 4 vCPUs (AMD EPYC).", "phonopy, phonon density of states from given force constants (19 atoms): 1 s on 4 vCPUs (AMD EPYC).", "phonopy, phonon dispersion from given force constants (19 atoms): 1 s on 4 vCPUs (AMD EPYC).", "Together these used 336 vCPU-hours."]}}